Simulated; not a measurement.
{"formula": "Ca5Pt2Bi", "space_group": "I4/mcm", "property": "electric field gradients and quadrupole couplings", "method": {"name": "r²SCAN", "program": "dft", "known_error": "These runs use's own PAW data, which differ from the ground state's."}, "notes": ["Spin–orbit coupling is left out, which can move the gradients at and beside Pt and Bi. In our tests it moved some heavy elements' by next to nothing, and Bi's in Bi₂Se₃ by over half.", "We haven't compared a gradient at Pt with measurement, so the known error doesn't cover it."], "caution": "Some of these results are doubtful; see the notes after them.", "structure": {"cell": {"a": 7.827, "c": 14.707}, "sites": [["Ca", "4c", 0, 0, 0], ["Ca", "16l", 0.1707, 0.6707, 0.1313], ["Pt", "8h", 0.3758, 0.8758, 0], ["Bi", "4a", 0, 0, 0.25]], "relaxed_in": "r²SCAN", "starting_structure": "a calculated one, made by putting other elements into a structure from the Materials Project or the Crystallography Open Database and relaxing it with the learned potential PET-OMat"}, "values": {"sites": {"Ca1": {"Vzz_1e21_V_per_m2": 3.76, "asymmetry": 0.0, "isotope": "43Ca", "quadrupole_coupling_size_MHz": 3.71, "highest_NQR_line_MHz": 0.794}, "Ca2": {"Vzz_1e21_V_per_m2": 1.26, "asymmetry": 0.89, "isotope": "43Ca", "quadrupole_coupling_size_MHz": 1.25, "highest_NQR_line_MHz": 0.244}, "Pt": {"Vzz_1e21_V_per_m2": -15.1, "asymmetry": 0.59}, "Bi": {"Vzz_1e21_V_per_m2": 5.74, "asymmetry": 0.0, "Vzz_axis": "along c (towards a neighbouring Ca)", "isotope": "209Bi", "quadrupole_coupling_size_MHz": 58.6, "highest_NQR_line_MHz": 9.76}}}, "ground_state": {"method": "r²SCAN", "program": "dft", "energy_above_hull_meV_per_atom": 6, "magnetic_order": "none"}, "notes_on_the_results": {"notes": ["The gradients are for atoms at rest. Vzz is the tensor's principal value of largest size. A coupling is the size of eQVzz/h, for the isotope's tabulated quadrupole moment Q (Stone, IAEA, INDC(NDS)-0833, 2021, and for Bi arXiv:2503.19488). A site's number counts its element's sites in the structure's order.", "At Bi, a coarser mesh of k-points changes the gradient by 5%.", "By Löwdin's projections in the DFT code, Bi's p orbital along the axis of Vzz holds 1.38 electrons, and the two across it 1.43 each on average. These counts move charge from anions to cations, so they compare only between sites with like neighbours, and to about 0.03 electron. In our tests an imbalance of under 0.2 electron followed the gradient poorly.", "The gradient at Pt is what is left of large parts that cancel.", "At Ca1, Ca2 and Pt, a coarser mesh of k-points may change the gradient by up to a quarter, or by 0.04 × 10²¹ V/m² where it is small.", "Where the asymmetry is near 1, Vzz's sign and axis say little."]}, "run_times": {"this_property": ["r²SCAN single point with electric field gradients (16 atoms, 432 k-points): 1.7 min on 4 vCPUs (Intel Xeon).", "r²SCAN single point with electric field gradients on a coarser k-mesh as a check (16 atoms, 200 k-points): 86 s on 4 vCPUs (Intel Xeon).", "r²SCAN single point (16 atoms, 200 k-points): 56 s on 4 vCPUs (Intel Xeon).", "Together these used 16 vCPU-minutes."]}}